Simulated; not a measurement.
{"formula": "Hf4Fe3Ni", "space_group": "Pmmm", "property": "magnetic ground state among collinear orders", "method": {"name": "r²SCAN", "program": "dft", "known_error": "On metals of V to Ni other than oxides and halides in our tests, it told rightly whether a magnet has a net moment or is an antiferromagnet in 82 of 96, made strong magnets' net moments 14% too large on average, and gave moments to 13 of 22 that have no magnetic order. Its competing phases and elements may have used any of our builds. Put on one zero, their energies agreed within 0.13 meV per atom in nine of ten, but about one magnetic run in fifty ended in another state."}, "notes": ["The moments are spins alone, and a site's is that within a sphere whose radius is about 0.4 of its atom's shortest bond.", "A label such as Hf1 counts that element's sites, in the structure's order.", "The values with spin–orbit coupling rest on a further run, with no atom moved and the spins started along c. All the others leave it out.", "The polarisation is averaged over about 0.1 eV.", "Moments that are too large can reverse the polarisation's sign, as they do in iron.", "r²SCAN puts the magnetic metals Cr, Fe and Co too low in energy beside many of their compounds, so one that has been made can seem unstable, most of all where that element is among its competing phases.", "In our tests r²SCAN made most magnetic metals' net moments too large, a few by over half. A weak moment can be several times too large, and even a large one may not be real."], "caution": "Some of these results are doubtful; see the notes after them.", "values": {"magnetic_order": "ferromagnetic", "kind_of_order_is_decided_in_this_method": true, "net_moment_μB_per_formula_unit": 1.87, "magnetisation_T": 0.17, "site_moments_μB": {"Hf1": -0.3, "Hf2": -0.16, "Hf3": -0.23, "Fe1": 1.13, "Fe2": 1.18, "Ni": 0.47}, "spin_polarisation_at_fermi_level_percent": 40, "with_spin_orbit": {"sizes_of_spin_moments_μB": {"Hf": {"from": 0.16, "to": 0.3}, "Fe": 1.2, "Ni": 0.48}, "net_spin_moment_μB_per_formula_unit": 1.96}, "without_it_on_the_same_k_points": {"sizes_of_spin_moments_μB": {"Hf": {"from": 0.16, "to": 0.3}, "Fe": 1.18, "Ni": 0.48}, "net_spin_moment_μB_per_formula_unit": 1.9}, "list_of_orders": [{"order": "parallel spins", "energy_meV_per_magnetic_atom": 0}, {"order": "spins opposed in none of the Fe2–Ni pairs at 3.14 Å, all of the Fe1–Fe1 pairs at 3.16 Å, none of the Fe1–Fe2 pairs at 3.16 Å and none of the Fe2–Fe2 pairs at 4.48 Å (0.6 μB on Ni)", "energy_meV_per_magnetic_atom": 8.2}, {"order": "spins opposed in none of the Fe1–Fe1 pairs at 3.16 Å, half of the Fe1–Fe2 pairs at 3.16 Å and all of the Fe2–Fe2 pairs at 4.48 Å (no moment on Ni)", "energy_meV_per_magnetic_atom": 19.2}]}, "structure": {"cell": {"a": 3.162, "b": 4.456, "c": 8.884}, "sites": [["Hf", "1a", 0, 0, 0], ["Hf", "1c", 0, 0, 0.5], ["Hf", "2r", 0, 0.5, 0.2451], ["Fe", "1f", 0.5, 0.5, 0], ["Fe", "2s", 0.5, 0, 0.2521], ["Ni", "1h", 0.5, 0.5, 0.5]], "relaxed_in": "r²SCAN", "starting_structure": "a calculated one from the Alexandria database"}, "ground_state": {"method": "r²SCAN", "program": "dft", "energy_above_hull_meV_per_atom": 71}, "notes_on_the_results": {"notes": ["By their coarse meshes of k-points, the list's energies can be several meV off.", "The opposed moments on Hf are too small to count in the order's name, and over 0.5 μB they would make it ferrimagnetic.", "This is the lowest state found from 28 collinear starts. The list's distances and energies, per Fe, are from rougher runs with fewer k-points, on the structure relaxed from parallel spins. With the two compared states relaxed and with the full k-points, the best other state lies 9.3 meV per Fe higher. The list leaves out further states, from +36 up."]}}